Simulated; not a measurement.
{"material": "amorphous SiO₂/largely crystalline HfO₂ with an oxide layer of 75% Sn and 25% Mo", "family": "dipole layers between amorphous silica and largely crystalline hafnia", "design": {"dopant": "Sn", "codopant": "Mo", "share": 25}, "added_cations_1e14_per_cm2": {"Mo": 1.81, "Sn": 5.44}, "method": "Learned potentials made this structure. NEP89 quenched the two films, and PET-MAD relaxed them, and then, with every mass set to 25 u, melted the middle of the stack at 5000 K, held it at 3200 K for 4.5 ps, cooled it to 1400 K in 9 ps and then to 100 K, and relaxed it. r²SCAN at 500 eV (PAW, Γ point, dipole correction) then relaxed it for up to 12 steps, towards 0.12 eV/Å. Atoms tagged 0 stayed where the potentials put them, and those tagged 2 moved as one body. The undoped stacks' and crystalline oxides' values were calculated beforehand in the DFT code, with the same PAW files. A threshold shift is the vacuum step of a blank, which is the same stack with a layer of HfO₂, less this stack's.", "check_against_measurements": "This method missed its check: for six elements, differences between mean shifts were 0.32 V off, where 0.25 was allowed and predicting no change gives 0.44. That supports a large change's direction, and not its size. The other quantities are unchecked. No measured shift was compared for Mo. No measured shift was compared for Sn.", "limits": "There is no silicon channel, gate metal or fixed charge, and the layer was put at the interface by hand. The potentials have no explicit long-range electrostatics. PET-MAD's energies favour large dipoles more than r²SCAN's do, so it probably exaggerates differences between layers. The slab's free faces can set its gap. The melt's height is fixed by an assumed volume for each oxide, which the added thickness mostly repeats.", "note": "This is one small glass. Its step scatters from glass to glass by 0.6 to 1.2 V, depending on the layer, so only the mean of many is a prediction. A state's shares are as the DFT code divides it among the atoms, and another division would give other shares.", "zero_of_the_shifts": "The blank only adds HfO₂ to HfO₂, which should shift nothing, yet its vacuum step lies 0.26 ± 0.05 V from that of the stack with no layer, for an unknown cause. So the zero of these shifts is unsure by about that much, and those from the blank were mostly more negative than the measured ones. This layer's mean shift is negative from the blank and positive from the stack with no layer, so the calculation doesn't show which way it moves a threshold.", "threshold_shift_of_all_cells_V": {"mean": -0.128, "standard_error": 0.074, "cells": 120, "mean_from_the_stack_with_no_layer": 0.146}, "r2SCAN": {"vacuum_step_hafnia_less_silica_eV": -1.533, "slab_gap_eV": 2.733, "highest_filled_state_shares": {"Si": 0.0, "O": 0.95, "Hf": 0.05, "Sn": 0.0, "Mo": 0.0}, "lowest_empty_state_shares": {"Si": 0.01, "O": 0.42, "Hf": 0.03, "Sn": 0.0, "Mo": 0.54}, "threshold_shift_V": 0.128, "largest_force_left_eV_per_angstrom": 0.058, "dopants": {"Mo": {"effective_coordination_number": 3.91, "oxygen_bond_angstrom": 1.759, "share_of_its_oxygens_on_Si": 0.12, "share_of_its_oxygens_on_Hf": 0.62}, "Sn": {"effective_coordination_number": 5.28, "oxygen_bond_angstrom": 2.055, "share_of_its_oxygens_on_Si": 0.31, "share_of_its_oxygens_on_Hf": 0.65}}, "Si_O_Si_bridges": 46, "oxygens_on_one_Si": 6, "O_O_bonds": 0}, "structure_from_the_learned_potentials": {"cell_angstrom": [10.5, 10.5, 30.0], "elements": "Si O Si O O Si Si O Si O O O O Si O Si O O O O Si O Si O O Si Si Si O O O O Si O O Si O O O Si O O O Si O Si O O O O O O O Si Si O O O O O O O Si Si Si O Si O O Si O O O Hf O O O Hf Hf O Hf O O O O O O O O O O Hf O O O Hf O O O Hf O O O O O Hf O O O Hf O Hf O Hf Hf O Hf O O O O O Hf Hf O Hf Hf O O O Hf O Hf Hf O O Hf O O O Hf O Hf Hf O O O Sn Sn O O Sn O Sn Mo O O O Mo Sn O O O O O Sn O O O O", "tags": "00001100011011111111101000011110101011010100110101001100111000000000110012211121221212212221111111212211222122122122121112221111221221122122211111111111111111111111111111", "positions_angstrom": [[4.75, 7.036, 8.805], [2.42, 5.132, 6.059], [0.911, 1.338, 6.324], [9.968, 1.146, 5.555], [8.426, 0.629, 12.427], [7.304, 5.625, 9.453], [4.015, 5.354, 6.436], [6.361, 6.863, 9.015], [9.177, 10.267, 5.988], [10.294, 8.022, 10.066], [3.808, 9.807, 11.568], [8.077, 5.046, 8.157], [1.49, 3.473, 13.382], [4.255, 1.106, 11.199], [6.582, 4.357, 10.143], [0.344, 8.117, 11.626], [1.918, 3.821, 10.795], [10.222, 6.726, 12.202], [4.775, 2.701, 10.992], [2.13, 8.9, 9.476], [1.362, 4.705, 9.533], [4.184, 5.686, 8.045], [3.074, 8.569, 10.771], [8.884, 2.545, 8.269], [4.571, 6.675, 5.648], [6.017, 2.934, 6.411], [1.333, 4.062, 6.652], [7.206, 1.35, 13.212], [1.961, 7.956, 11.822], [9.221, 4.308, 12.166], [4.574, 0.645, 9.617], [9.097, 10.41, 7.628], [0.566, 3.676, 14.694], [2.568, 8.235, 5.668], [2.808, 1.564, 11.862], [8.727, 3.839, 7.296], [10.412, 9.593, 12.12], [6.926, 1.631, 9.958], [7.56, 3.459, 6.207], [9.539, 5.565, 11.238], [10.188, 4.301, 6.659], [7.046, 2.757, 12.302], [1.618, 2.688, 5.818], [0.97, 7.788, 9.02], [1.674, 6.3, 9.21], [9.82, 0.539, 11.619], [4.386, 8.223, 7.744], [3.639, 1.332, 16.769], [6.209, 0.022, 7.663], [9.65, 0.6, 10.013], [0.701, 8.116, 7.486], [10.209, 9.089, 5.467], [10.303, 4.89, 9.955], [1.644, 2.679, 11.944], [6.171, 10.5, 6.033], [0.667, 1.459, 7.923], [8.244, 6.265, 10.588], [5.534, 0.783, 12.383], [4.124, 7.438, 10.242], [5.818, 1.536, 5.572], [7.659, 10.104, 5.458], [1.819, 3.884, 8.174], [4.148, 8.184, 6.122], [5.887, 1.155, 8.773], [1.2, 8.951, 6.182], [4.926, 4.071, 6.019], [9.696, 1.158, 8.514], [5.078, 9.391, 5.532], [0.275, 1.803, 11.921], [6.345, 2.932, 10.812], [1.77, 10.483, 6.193], [5.759, 2.565, 7.982], [0.158, 2.329, 15.452], [4.335, 2.464, 24.118], [0.335, 9.468, 22.53], [6.743, 4.333, 20.877], [6.36, 5.167, 12.976], [5.872, 6.616, 14.159], [7.001, 7.714, 23.015], [6.786, 0.676, 20.926], [4.338, 5.963, 24.117], [3.192, 0.715, 24.54], [9.206, 6.066, 18.556], [5.634, 7.712, 24.488], [1.382, 10.153, 16.339], [0.337, 5.966, 22.53], [5.586, 9.467, 22.531], [9.205, 9.503, 18.75], [0.382, 4.214, 24.484], [8.111, 2.464, 22.726], [8.114, 5.964, 22.724], [2.64, 4.29, 19.264], [9.514, 4.111, 20.272], [4.191, 8.03, 20.433], [3.907, 6.023, 19.102], [5.398, 5.998, 20.421], [9.434, 7.69, 20.553], [1.098, 8.914, 18.651], [8.442, 4.214, 24.538], [0.064, 5.958, 20.373], [5.583, 2.465, 22.531], [3.194, 7.715, 24.539], [1.407, 0.629, 20.863], [1.513, 7.699, 20.857], [0.332, 2.463, 22.527], [9.587, 2.463, 24.114], [3.191, 4.215, 24.542], [8.199, 7.991, 17.01], [5.633, 4.213, 24.487], [9.59, 9.463, 24.118], [7.299, 0.843, 17.09], [9.586, 5.963, 24.115], [0.385, 0.715, 24.487], [7.936, 4.272, 19.063], [1.75, 4.214, 23.014], [2.864, 9.465, 22.728], [10.322, 8.976, 17.02], [5.586, 5.964, 22.53], [6.71, 7.657, 20.868], [1.487, 4.683, 15.646], [4.238, 3.963, 20.416], [8.444, 0.716, 24.542], [4.337, 9.464, 24.116], [7.0, 0.714, 23.016], [3.688, 9.219, 17.856], [0.155, 9.508, 20.41], [7.936, 7.739, 19.157], [4.34, 0.799, 20.126], [2.861, 2.465, 22.729], [2.864, 5.963, 22.728], [5.436, 2.385, 20.486], [5.634, 0.716, 24.489], [1.75, 0.714, 23.012], [2.705, 7.671, 19.093], [7.584, 5.895, 15.072], [8.112, 9.465, 22.734], [1.752, 7.714, 23.013], [9.432, 1.922, 18.38], [8.443, 7.712, 24.541], [0.384, 7.716, 24.486], [6.999, 4.214, 23.013], [6.851, 2.52, 19.05], [7.944, 0.68, 19.17], [0.277, 2.302, 20.264], [9.26, 10.314, 15.866], [6.71, 0.159, 14.31], [6.729, 5.974, 18.881], [5.114, 9.604, 13.422], [7.336, 9.623, 16.036], [0.041, 7.22, 16.164], [3.69, 9.797, 14.787], [8.927, 1.979, 16.38], [7.859, 2.39, 14.5], [7.965, 4.286, 13.664], [3.039, 5.451, 16.115], [6.0, 8.4, 15.267], [1.597, 2.691, 18.855], [5.516, 7.861, 12.699], [3.15, 10.246, 16.477], [5.342, 9.617, 20.46], [4.158, 5.713, 14.765], [1.462, 4.271, 20.928], [9.427, 0.715, 20.584], [2.803, 6.982, 16.871], [6.66, 9.437, 18.928], [9.083, 5.916, 16.404], [3.642, 4.276, 17.238], [9.753, 4.656, 14.708], [1.417, 5.932, 18.902], [8.445, 4.014, 17.027]]}, "structure_after_r2SCAN": {"cell_angstrom": [10.5, 10.5, 30.0], "elements": "Si O Si O O Si Si O Si O O O O Si O Si O O O O Si O Si O O Si Si Si O O O O Si O O Si O O O Si O O O Si O Si O O O O O O O Si Si O O O O O O O Si Si Si O Si O O Si O O O Hf O O O Hf Hf O Hf O O O O O O O O O O Hf O O O Hf O O O Hf O O O O O Hf O O O Hf O Hf O Hf Hf O Hf O O O O O Hf Hf O Hf Hf O O O Hf O Hf Hf O O Hf O O O Hf O Hf Hf O O O Sn Sn O O Sn O Sn Mo O O O Mo Sn O O O O O Sn O O O O", "tags": "00001100011011111111101000011110101011010100110101001100111000000000110012211121221212212221111111212211222122122122121112221111221221122122211111111111111111111111111111", "positions_angstrom": [[4.75, 7.036, 8.805], [2.42, 5.132, 6.059], [0.911, 1.338, 6.324], [9.968, 1.146, 5.555], [8.417, 0.555, 12.37], [7.306, 5.625, 9.449], [4.015, 5.354, 6.436], [6.361, 6.863, 9.015], [9.177, 10.267, 5.988], [10.295, 8.004, 10.068], [3.82, 9.768, 11.575], [8.077, 5.046, 8.157], [1.522, 3.399, 13.377], [4.272, 1.116, 11.196], [6.596, 4.347, 10.133], [0.343, 8.081, 11.626], [1.9, 3.8, 10.789], [10.219, 6.693, 12.203], [4.798, 2.701, 11.01], [2.12, 8.906, 9.489], [1.364, 4.705, 9.528], [4.184, 5.686, 8.045], [3.064, 8.543, 10.769], [8.884, 2.545, 8.269], [4.571, 6.675, 5.648], [6.017, 2.934, 6.411], [1.333, 4.062, 6.652], [7.175, 1.232, 13.159], [1.961, 7.917, 11.817], [9.217, 4.267, 12.126], [4.581, 0.643, 9.627], [9.097, 10.41, 7.628], [0.55, 3.519, 14.663], [2.568, 8.235, 5.668], [2.816, 1.534, 11.831], [8.727, 3.839, 7.296], [10.429, 9.56, 12.121], [6.931, 1.617, 9.948], [7.56, 3.459, 6.207], [9.534, 5.541, 11.226], [10.188, 4.301, 6.659], [7.07, 2.683, 12.273], [1.618, 2.688, 5.818], [0.97, 7.788, 9.02], [1.681, 6.301, 9.219], [9.829, 0.495, 11.603], [4.386, 8.223, 7.744], [3.657, 1.154, 16.854], [6.209, 0.022, 7.663], [9.672, 0.577, 10.002], [0.701, 8.116, 7.486], [10.209, 9.089, 5.467], [10.305, 4.892, 9.938], [1.643, 2.641, 11.922], [6.171, 10.5, 6.033], [0.667, 1.459, 7.923], [8.247, 6.26, 10.584], [5.522, 0.759, 12.4], [4.11, 7.418, 10.237], [5.818, 1.536, 5.572], [7.659, 10.104, 5.458], [1.819, 3.884, 8.174], [4.148, 8.184, 6.122], [5.887, 1.155, 8.773], [1.2, 8.951, 6.182], [4.926, 4.071, 6.019], [9.696, 1.158, 8.514], [5.078, 9.391, 5.532], [0.278, 1.76, 11.924], [6.366, 2.924, 10.797], [1.77, 10.483, 6.193], [5.759, 2.565, 7.982], [0.099, 2.135, 15.322], [4.293, 2.2, 24.002], [0.293, 9.203, 22.414], [6.709, 4.074, 20.76], [6.408, 5.109, 12.873], [5.821, 6.471, 14.097], [6.959, 7.45, 22.899], [6.754, 0.411, 20.808], [4.296, 5.698, 24.001], [3.15, 0.45, 24.424], [9.188, 5.827, 18.454], [5.592, 7.448, 24.371], [1.397, 9.988, 16.315], [0.295, 5.702, 22.413], [5.544, 9.202, 22.415], [9.191, 9.272, 18.634], [0.34, 3.949, 24.368], [8.069, 2.2, 22.61], [8.072, 5.7, 22.608], [2.604, 4.035, 19.132], [9.482, 3.869, 20.166], [4.168, 7.776, 20.326], [3.868, 5.771, 19.031], [5.377, 5.736, 20.307], [9.399, 7.446, 20.445], [1.074, 8.651, 18.552], [8.4, 3.95, 24.421], [0.046, 5.714, 20.259], [5.541, 2.201, 22.415], [3.151, 7.451, 24.423], [1.371, 0.374, 20.734], [1.483, 7.427, 20.742], [0.29, 2.199, 22.411], [9.545, 2.199, 23.998], [3.149, 3.95, 24.426], [8.208, 7.762, 16.907], [5.591, 3.949, 24.371], [9.548, 9.199, 24.002], [7.286, 0.618, 16.989], [9.544, 5.699, 23.999], [0.343, 0.451, 24.37], [7.908, 4.011, 18.959], [1.708, 3.95, 22.898], [2.821, 9.201, 22.611], [10.331, 8.769, 16.917], [5.544, 5.699, 22.414], [6.674, 7.412, 20.746], [1.447, 4.431, 15.712], [4.2, 3.689, 20.282], [8.402, 0.452, 24.426], [4.295, 9.2, 24.0], [6.958, 0.45, 22.9], [3.681, 9.006, 17.8], [0.124, 9.264, 20.298], [7.916, 7.493, 19.05], [4.305, 0.527, 20.041], [2.818, 2.201, 22.613], [2.822, 5.699, 22.611], [5.39, 2.122, 20.372], [5.591, 0.452, 24.373], [1.708, 0.449, 22.896], [2.687, 7.42, 18.982], [7.526, 5.691, 15.044], [8.07, 9.2, 22.618], [1.71, 7.45, 22.897], [9.396, 1.711, 18.287], [8.401, 7.447, 24.425], [0.342, 7.451, 24.37], [6.957, 3.95, 22.897], [6.816, 2.265, 18.947], [7.914, 0.437, 19.065], [0.251, 2.056, 20.136], [9.263, 10.109, 15.762], [6.748, -0.055, 14.208], [6.709, 5.724, 18.77], [5.092, 9.512, 13.345], [7.353, 9.409, 15.941], [0.039, 7.009, 16.075], [3.741, 9.734, 14.761], [8.892, 1.787, 16.285], [7.784, 2.248, 14.467], [7.952, 4.154, 13.611], [3.029, 5.242, 16.024], [5.984, 8.196, 15.257], [1.559, 2.442, 18.714], [5.477, 7.762, 12.668], [3.164, 10.091, 16.466], [5.316, 9.352, 20.342], [4.117, 5.502, 14.643], [1.437, 4.009, 20.8], [9.391, 0.472, 20.477], [2.806, 6.774, 16.79], [6.639, 9.19, 18.812], [9.058, 5.726, 16.332], [3.713, 4.118, 17.147], [9.745, 4.508, 14.654], [1.386, 5.671, 18.779], [8.418, 3.791, 16.926]]}, "run_times": ["melt and quench of 2 cells with the learned potential PET-MAD, 64 runs (170 atoms): 3,435 to 5,877 s each on 4 vCPUs (AMD EPYC, Intel Xeon).", "r²SCAN relaxation, 128 runs (170 atoms): 149 to 1,060 s each on 16 vCPUs (AMD EPYC, Intel Xeon).", "HSE06 single point, 3 runs (170 atoms): 478 to 799 s each on 16 vCPUs (AMD EPYC, Intel Xeon)."]}